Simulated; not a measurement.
{"formula": "SbS6IF6", "space_group": "P2/c", "property": "electric field gradients and quadrupole couplings", "method": {"name": "r²SCAN+rVV10", "program": "dft", "known_error": "In our tests on 74 crystals, 83 quadrupole couplings of various elements lay typically 10% from the measured ones, and within 25% four times in five, though small ones can be far off."}, "notes": ["The gradients are for atoms at rest. Vzz is the tensor's principal value of largest size. A coupling is the size of eQVzz/h, for the isotope's tabulated quadrupole moment Q (Stone, IAEA, INDC(NDS)-0833, 2021). A site's number counts its element's sites in the structure's order.", "Spin–orbit coupling is left out, which can move the gradients at and beside Sb and I. In our tests it moved some heavy elements' by next to nothing, and Bi's in Bi₂Se₃ by over half.", "The remaining notes are on the crystal's structure and ground state.", "The gap of a halide in r²SCAN+rVV10 is typically 25 to 35% too narrow, by our tests."], "structure": {"cell": {"a": 8.872, "b": 6.664, "c": 11.238, "beta": 119.84}, "sites": [["Sb", "2a", 0, 0, 0], ["S", "4g", 0.2547, 0.44, 0.3862], ["S", "4g", 0.3506, 0.2689, 0.9014], ["S", "4g", 0.4439, 0.2566, 0.3954], ["I", "2f", 0.5, 0.7317, 0.25], ["F", "4g", 0.0672, 0.2321, 0.6127], ["F", "4g", 0.11, 0.0972, 0.4042], ["F", "4g", 0.209, 0.1329, 0.1251]], "relaxed_in": "r²SCAN+rVV10", "starting_structure": "a guess, made by putting other elements into another crystal's structure, and relaxing or resizing it with learned potentials"}, "values": {"sites": {"Sb": {"Vzz_1e21_V_per_m2": -1.37, "asymmetry": 0.67, "isotope": "121Sb", "quadrupole_coupling_size_MHz": 18.0, "highest_NQR_line_MHz": 5.04}, "S1": {"Vzz_1e21_V_per_m2": -30.0, "asymmetry": 0.43, "isotope": "33S", "quadrupole_coupling_size_MHz": 50.3, "highest_NQR_line_MHz": 25.9}, "S2": {"Vzz_1e21_V_per_m2": -18.1, "asymmetry": 0.34, "isotope": "33S", "quadrupole_coupling_size_MHz": 30.3, "highest_NQR_line_MHz": 15.4}, "S3": {"Vzz_1e21_V_per_m2": -29.2, "asymmetry": 0.43, "isotope": "33S", "quadrupole_coupling_size_MHz": 49.0, "highest_NQR_line_MHz": 25.3}, "I": {"Vzz_1e21_V_per_m2": 155, "asymmetry": 0.04, "Vzz_axis": "towards a neighbouring S", "isotope": "127I", "quadrupole_coupling_size_MHz": 2586, "highest_NQR_line_MHz": 776}, "F1": {"Vzz_1e21_V_per_m2": 15.4, "asymmetry": 0.04}, "F2": {"Vzz_1e21_V_per_m2": 15.5, "asymmetry": 0.02}, "F3": {"Vzz_1e21_V_per_m2": 15.2, "asymmetry": 0.05}}}, "ground_state": {"method": "r²SCAN+rVV10", "program": "dft", "energy_above_hull_meV_per_atom": 7, "magnetic_order": "none"}, "notes_on_the_results": {"notes": ["By Löwdin's projections, I's p orbital along the axis of Vzz holds 0.98 electrons, and the two across it 1.93 each on average. These counts move charge from anions to cations, so they compare only between sites with like neighbours, and to about 0.03 electron. In our tests such counts followed large changes of a gradient, but not always those of about 10%."]}, "run_times": {"this_property": ["r²SCAN+rVV10 single point with electric field gradients (28 atoms, 72 k-points): 21 s on 16 vCPUs (AMD EPYC).", "r²SCAN+rVV10 single point (28 atoms, 72 k-points): 13 s on 16 vCPUs (AMD EPYC).", "Together these used 9.1 vCPU-minutes."]}}